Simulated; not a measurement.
{"formula": "CsFeAsF6", "space_group": "C2", "property": "orbital make-up of the electronic states", "method": {"name": "r²SCAN+U (U = 2.5 eV on Fe), with Löwdin's projections of the states", "program": "our DFT code", "known_error": "In our tests on eleven compounds of Cr to Ni, VASP's U, which acts on other orbitals than our DFT code's, gave the d states 1 to 9 points more of the valence edge, in one made the lowest empty state another band's, and moved the d states' centre up by up to 0.4 eV and the anion's p down by up to 0.6 in the five where those were compared, while another choice of orbitals often changes a share by 10 to 60% of itself."}, "notes": ["Our DFT code projects the states on free atoms' orbitals, made orthogonal by Löwdin's method, and our own script averages over energy, so counts and shares are approximate.", "A shell's centre is the mean energy of the middle 80% of its filled states, over all its element's atoms, and its marks are the means around their 10% and 90% points. Its count includes its share of the bonds, so a formally empty shell has one too.", "What a shell has below the lowest energy that is counted, as in the 2s bands of N, O and F, is left out, so its count can be short.", "Energies are from the valence-band top, and states are counted down to −12 eV, or −17 for Cs 5p and As 4s. A shell may have gaps between its marks, so its centre is a mean and needn't be a level. Weight in a distant band can pull a mark far out, and the centre too.", "The U lowers the filled states of the shell that it acts on and raises the empty ones, so these figures depend on its size.", "The shares of the highest filled and the lowest empty state are means over any states that are degenerate with them. Those within 0.3 eV can differ, since a flatter band nearby can outweigh that state.", "The rest of the states lies in shells that aren't named, such as most elements' outer s, or in no orbital, as between the atoms. Most metals' empty p shells aren't projected on, so their neighbours' counts and shares take in part of that weight.", "The empty d shell of Cs isn't projected on, so the other atoms' shares take in part of that weight.", "These states are calculated without spin–orbit coupling, which would split Cs 5p.", "The remaining notes are on the crystal's structure and ground state.", "In our tests on five chlorides and bromides, the gap in r²SCAN with a U was up to 1.5 eV too narrow. We have tested no fluoride, whose gap may be several eV too narrow.", "r²SCAN+U can choose the wrong magnetic order, or give one to a crystal that really has none."], "caution": "The crystal's structure or ground state is in some doubt; see the notes after the results.", "structure": {"cell": {"a": 6.129, "b": 8.924, "c": 6.25, "beta": 91.88}, "sites": [["Cs", "2a", 0, 0, 0], ["Fe", "2b", 0, 0.686, 0.5], ["As", "2b", 0, 0.3209, 0.5], ["F", "4c", 0.1101, 0.4714, 0.6657], ["F", "4c", 0.2305, 0.8376, 0.6632], ["F", "4c", 0.2074, 0.6978, 0.2777]], "relaxed_in": "r²SCAN+U (U = 2.5 eV on Fe)", "starting_structure": "a calculated one from the Alexandria database"}, "values": {"filled_shells": {"Cs 5p": {"electrons_per_atom": 6.0, "centre_eV": -7.26, "lower_mark_eV": -7.7, "upper_mark_eV": -6.1}, "Fe 3d": {"electrons_per_atom": 6.1, "centre_eV": -3.08, "lower_mark_eV": -5.9, "upper_mark_eV": -0.2}, "As 4s": {"electrons_per_atom": 1.6, "centre_eV": -8.49, "lower_mark_eV": -11.7, "upper_mark_eV": -1.9}, "As 4p": {"electrons_per_atom": 1.3, "centre_eV": -6.35, "lower_mark_eV": -7.7, "upper_mark_eV": -2.4}, "F 2p": {"electrons_per_atom": 5.6, "centre_eV": -4.92, "lower_mark_eV": -7.3, "upper_mark_eV": -2.9}}, "shares_within_0.3_eV_of_the_valence_band_top_percent": {"Fe 3d": 95, "F 2p": 5}, "shares_within_0.3_eV_of_the_conduction_band_bottom_percent": {"As 4p": 47, "Fe 3d": 26, "F 2p": 10, "the rest": 17}, "shares_of_the_highest_filled_state_percent": {"Fe 3d": 95, "F 2p": 5}, "shares_of_the_lowest_empty_state_percent": {"As 4p": 56, "F 2p": 13, "the rest": 31}, "other_spins_edge_below_the_valence_band_top_eV": 1.36, "other_spins_edge_above_the_conduction_band_bottom_eV": 0.04, "top_and_bottom_have_opposite_spins": true}, "ground_state": {"method": "r²SCAN+U", "program": "our DFT code", "energy_above_hull_meV_per_atom": 118, "magnetic_order": "ferromagnetic", "kind_of_order_is_decided_in_this_method": false}, "notes_on_the_results": {"notes": ["The highest energy at which Cs 5p holds most of the states is −7.17 eV, with no empty range between that and the next filled states.", "The remaining notes are on the crystal's structure and ground state.", "The magnetic order is undecided, since the lowest states are too close to rank with confidence.", "The electrons with a U may settle in several states, and this is the lowest that a search found in this cell."]}, "run_times": {"this_property": ["Our DFT code, r²SCAN+U single point with density of states (9 atoms, 100 k-points, 1,089-point k-mesh for the density of states, spin-polarised): 1.8 min on 16 vCPUs (Intel Xeon)."]}}